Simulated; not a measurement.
{"formula": "VCoAs", "space_group": "Pnma", "property": "Bader charges", "method": {"name": "r²SCAN, with Bader's analysis of the density", "program": "our DFT code", "known_error": "In our tests on over 100 crystals, our DFT code's and VASP's mean charges of an element differed by 0.01 e in the median, and by about 0.3 e at most, in perchlorates, where our DFT code's match a calculation with all the electrons."}, "notes": ["A Bader charge is not an oxidation state: in a salt it's usually smaller, and in an alloy it also counts how the atoms share the space.", "Our own script averages the atoms' charges, and gives any maximum of the density on a bond between two like atoms of a non-metal or metalloid to those atoms.", "The remaining notes are on the crystal's structure and ground state.", "r²SCAN can choose the wrong magnetic order, or give one to a crystal that really has none."], "caution": "The crystal's structure or ground state is in some doubt; see the notes after the results.", "values": {"mean_charges_e": {"V": 1.11, "Co": -0.2, "As": -0.92}, "mean_basin_volumes_Å3": {"V": 10.3, "Co": 11.7, "As": 16.6}}, "structure": {"cell": {"a": 6.032, "b": 3.73, "c": 6.866}, "sites": [["V", "4c", 0.0241, 0.25, 0.1793], ["Co", "4c", 0.1406, 0.25, 0.5601], ["As", "4c", 0.2629, 0.25, 0.8767]], "relaxed_in": "r²SCAN", "starting_structure": "a calculated one from the Materials Project"}, "ground_state": {"method": "r²SCAN", "program": "our DFT code", "energy_above_hull_meV_per_atom": 0, "magnetic_order": "antiferromagnetic"}, "notes_on_the_results": {"notes": ["The remaining notes are on the crystal's structure and ground state.", "Learned potentials relaxed some other structures of this formula and put them higher, and DFT didn't calculate them, so one may still be lower.", "Calculated moments can open a gap as narrow as this crystal's in one that is really a metal, as r²SCAN's do in TaSe₂, though a real gap may also be wider."]}, "run_times": {"this_property": ["Our DFT code, r²SCAN single point with Bader charges (12 atoms, 240 k-points, spin-polarised): 5.0 min on 4 vCPUs (AMD EPYC)."]}}